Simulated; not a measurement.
{"formula": "ScRh4Sn2", "space_group": "R-3m", "property": "orbital make-up of the electronic states", "method": {"name": "r²SCAN, with Löwdin's projections of the states", "program": "our DFT code", "known_error": "In our tests on 61 crystals, our DFT code and VASP agreed within 0.05 eV on a centre and 1 point on a share nine times in ten, but another choice of orbitals often changes a share by 10 to 60% of itself, and typically moves a centre by 0.1 eV, or by 0.3 for an early metal's d and 0.7 for a metal's p."}, "notes": ["Our DFT code projects the states on free atoms' orbitals, made orthogonal by Löwdin's method, and our own script averages over energy, so counts and shares are approximate.", "A shell's centre is the mean energy of the middle 80% of its filled states, over all its element's atoms, and its marks are the means around their 10% and 90% points. Its count includes its share of the bonds, so a formally empty shell has one too.", "Energies are from the Fermi level, and states are counted down to −12 eV, or −17 for Sc 3d, Sn 5s and Sn 5p. A shell may have gaps between its marks, so its centre is a mean and needn't be a level. Weight in a distant band can pull a mark far out, and the centre too.", "Densities of states are of both spins, and are converged to about 5%, except beside narrow peaks and in dips. Those at the Fermi level are averaged over about 0.1 eV, so beside a steep edge they take in its tail.", "The rest of the states lies in shells that aren't named, such as most elements' outer s, or in no orbital, as between the atoms. Most metals' empty p shells aren't projected on, so their neighbours' counts and shares take in part of that weight.", "The d shell of Sc is wide enough to take in part of the neighbours' states, so its weight in the filled states and at the Fermi level can be too high.", "These states are calculated without spin–orbit coupling, which would split Sn 5p."], "structure": {"cell": {"a": 4.399, "c": 21.653}, "sites": [["Sc", "3a", 0, 0, 0], ["Rh", "6c", 0, 0, 0.1243], ["Rh", "6c", 0, 0, 0.375], ["Sn", "6c", 0, 0, 0.2453]], "relaxed_in": "r²SCAN", "starting_structure": "a calculated one from the Alexandria database"}, "values": {"filled_shells": {"Sc 3d": {"electrons_per_atom": 1.8, "centre_eV": -2.9, "lower_mark_eV": -5.8, "upper_mark_eV": -1.1}, "Rh 4d": {"electrons_per_atom": 8.5, "centre_eV": -2.36, "lower_mark_eV": -4.2, "upper_mark_eV": -1.0}, "Sn 5s": {"electrons_per_atom": 1.3, "centre_eV": -8.22, "lower_mark_eV": -9.2, "upper_mark_eV": -3.5}, "Sn 5p": {"electrons_per_atom": 2.6, "centre_eV": -3.7, "lower_mark_eV": -5.1, "upper_mark_eV": -1.3}}, "states_at_the_fermi_level_per_eV_per_atom": 0.27, "mean_states_per_eV_per_atom_in_ranges_from_the_fermi_level": {"−1.5 to 0 eV": 0.89, "−0.3 to 0 eV": 0.39, "0 to 0.3 eV": 0.19, "0 to 1.5 eV": 0.45}, "shares_at_the_fermi_level_percent": {"Rh 4d": 63, "Sn 5p": 17, "Sc 3d": 10, "Sn 5s": 4, "the rest": 7}, "states_at_the_fermi_level_per_eV_per_atom_of_its_element": {"Sc 3d": 0.18, "Rh 4d": 0.29, "Sn 5s": 0.036, "Sn 5p": 0.15}}, "ground_state": {"method": "r²SCAN", "program": "our DFT code", "energy_above_hull_meV_per_atom": 61, "magnetic_order": "none"}, "notes_on_the_results": {"notes": ["Within 1.5 eV of the Fermi level the density of states, per eV and atom and averaged over about 0.1 eV, is highest (1.83) at −1.35 eV. Within 1.5 eV of the Fermi level it is lowest (0.18) at +0.20 eV."]}, "run_times": {"this_property": ["Our DFT code, r²SCAN single point with density of states (7 atoms, 10×10×10 k-mesh, 18×18×18 k-mesh for the density of states): 46 s on 16 vCPUs (Intel Xeon)."]}}